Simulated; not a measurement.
{"formula": "Cu", "space_group": "R-3m", "property": "surface energy and work function", "of": {"face": "(0 0 0 1)", "termination": "Cu, with Cu at 2.07 Å beneath it as cut"}, "method": {"name": "r²SCAN on a slab", "program": "dft", "known_error": "In our r²SCAN tests, work functions were 0.2 eV too low on average and up to 0.7 (37 faces of 16 crystals), and five elements' mean surface energies within 21% of measurement; compounds' are untested."}, "notes": ["The surface stress is rough: in our test on one face of a metal, it went from 0.8 to 1.9 N/m with the mesh and the thickness.", "The cut breaks 54.3 Cu–Cu (2.54 Å) bonds per nm², for the two new faces together.", "The slab is bare and stoichiometric. A learned potential (PET-OMat) chose its cut and starting positions, from which r²SCAN relaxed it. A reconstruction may have been missed, and no other thickness was tried."], "caution": "The crystal's structure or ground state is in some doubt; see the notes after the results.", "values": {"surface_energy_J_per_m2": 1.55, "work_function_eV": 4.85, "tensile_surface_stress_averaged_over_directions_N_per_m": 1.9, "outer_atoms_move_out_from_slab_middle_A": {"Cu": -0.01}}, "measured": ["Measured on Cu (phase not stated): mean surface energy 1.72 J/m² (at the melting point).", "Measured on Cu (Fm-3m): mean surface energy 1.67 J/m² (solid-vapour, used for boundary data at 1065 C).", "Measured on Cu (Fm-3m): mean surface energy 1.65 J/m² (solid-vapor).", "Measured on Cu (Fm-3m): work function 4.4 eV (solid, thermionic emission).", "Measured on Cu (Fm-3m): work function 4.4 eV (clean surface).", "Measured on Cu (Fm-3m): work function 4.7 eV (photoelectric)."], "structure": {"cell": {"a": 2.526, "c": 18.635}, "sites": [["Cu", "3a", 0, 0, 0], ["Cu", "6c", 0, 0, 0.2224]], "relaxed_in": "r²SCAN", "starting_structure": "a calculated one from the Alexandria database", "slab": {"atoms": 9, "thickness_A": 18.6, "surface_cell": {"a": 2.53, "b": 2.53, "gamma": 120.0}}}, "ground_state": {"method": "r²SCAN", "program": "dft", "energy_above_hull_meV_per_atom": 6, "magnetic_order": "none"}, "notes_on_the_results": {"notes": ["The remaining notes are on the crystal's structure and ground state.", "Another structure of this formula, a measured one (COD 9013014) in space group Fm-3m, lies 6 meV per atom below the crystal."]}, "run_times": {"this_property": ["The learned potential PET-OMat, first guess at the structure, which DFT may not use (3 atoms): 5 s on 4 vCPUs (AMD EPYC).", "The learned potential PET-OMat, screening and relaxations of candidate slabs, 3 runs (at most 112 atoms): from 27 s (1 face) to 70 s (13 faces) on 16 vCPUs, summing to 2.3 min.", "r²SCAN relaxation in a fixed cell, 4 runs (cell with vacuum, 4 steps): from 7 s (9 atoms, 225 k-points) to 95 s (42 atoms, 45 k-points) on 16 vCPUs, summing to 3.1 min.", "r²SCAN single point, 5 runs: from 19 s (9 atoms, 484 k-points, cell with vacuum) to 2.2 min (6 atoms, 3,410 k-points) on 4 vCPUs (Intel Xeon), summing to 5.3 min.", "r²SCAN single point, 3 runs (cell with vacuum): from 28 s (21 atoms, 198 k-points) to 62 s (42 atoms, 110 k-points) on 16 vCPUs, summing to 2.3 min.", "Together these used 2.4 vCPU-hours.", "These runs were for 4 cuts of its faces together."]}}